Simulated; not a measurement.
{"formula": "Ti3Te4", "space_group": "C2/m", "property": "dilute substitutional solute", "of": {"solute": "Si"}, "method": {"name": "r²SCAN+rVV10 supercell, relaxed in a fixed cell and corrected for its strain", "program": "dft", "known_error": "In pure non-magnetic metals, plain r²SCAN missed 22 measured heats of solution by 0.13 eV on average and up to 0.5, 32 changes of volume by 0.6 Å³ and up to 3.8, with transition metals' the worst, and 18 bindings with a vacancy by 0.07 eV and up to 0.2, and all three heats at saturation were 0.3 to 0.7 eV too high; no compound was checked; no magnet was checked in this functional."}, "notes": ["One atom of Si took the place of one of Te or Ti in a ferrimagnetic supercell of 56 atoms that repeats every 10.4 Å, and the atoms were relaxed in the fixed cell. Each of four unlike sites was calculated.", "An element's sites are numbered in the order in which the structure lists them.", "The values leave out spin–orbit coupling.", "The remaining notes are on the crystal's structure and ground state.", "r²SCAN+rVV10 can give a metal moments that are too large, or that the real one lacks, and can choose the wrong order."], "values": {"replaces": "Te", "site": ["Te", "4i", 0.3635, 0, 0.0312], "heat_of_solution_from_its_element_eV": 0.57, "chemical_potential_of_the_replaced_atom_for_that_heat_from_its_element_eV": -1.14, "heat_of_solution_at_saturation_eV": 1.57, "change_of_volume_Å3_per_solute_atom": -10.6}, "structure": {"cell": {"a": 14.501, "b": 3.855, "c": 6.981, "beta": 117.95}, "sites": [["Ti", "2a", 0, 0, 0], ["Ti", "4i", 0.2505, 0, 0.298], ["Te", "4i", 0.1091, 0, 0.4516], ["Te", "4i", 0.3635, 0, 0.0312]], "relaxed_in": "r²SCAN+rVV10", "starting_structure": "a calculated one from the Materials Project"}, "ground_state": {"method": "r²SCAN+rVV10", "program": "dft", "energy_above_hull_meV_per_atom": 0, "magnetic_order": "ferrimagnetic"}, "notes_on_the_results": {"notes": ["Its heat of solution on Te2 is 0.57 eV, counted from Si (space group Fd-3m). That is for the growth of the host that favours the solute most, with a chemical potential, counted from the element at 0 K, of −1.14 eV for Te, in equilibrium with solid Ti₅Te₄ from the Materials Project. The heat would be 0.78 eV on Te1, 1.69 eV on Ti2 and 1.78 eV on Ti1, in the growth that favours each. So those differences needn't be site preferences. The Si prefers the site of Te2 to that of Ti2 by 1.60 eV where the host is grown poorest in Te, and the site of Te2 to that of Ti2 by 0.78 eV where it is poorest in Ti. At saturation the heat on Te2 is 1.57 eV, with chemical potentials, counted from the elements at 0 K, of −0.65 eV for Si and −0.79 eV for Te, in equilibrium with solid Ti₅Si₄ from the Materials Project and solid Ti₅Te₈ from the Materials Project. The higher the heat at saturation, the less dissolves.", "With the Si on Te2, relaxing moves the nearest atoms: 5 Ti by 0.15 to 0.31 Å inwards. The Si ends 0.16 Å off the site, and as nearest neighbours has 5 Ti at 2.56 to 3.00 Å. By the cell's stress and the host's bulk modulus, each atom of Si would shrink the crystal by 10.6 Å³, or 43% of a mean atom's volume. For the fixed cell's strain, 0.01 eV has been taken off its energy there. The solute is set against the supercell relaxed without it, which lies 0.03 eV under the undistorted crystal. The Si has next to no moment. It leaves the crystal's net moment as it is.", "On Te1 the Si would change the volume by −10.0 Å³, and has 4 Ti at 2.48 to 2.58 Å. On Ti2 it would change the volume by +7.2 Å³, and has 6 Te at 2.63 to 2.99 Å and 1 Ti at 3.37 Å. On Ti1 it would change the volume by +4.8 Å³, and has 6 Te at 2.82 to 2.85 Å and 2 Ti at 3.30 Å.", "No site between the atoms was calculated. Each cell was relaxed again after the Si had been pushed 0.3 Å off its place, so that no symmetry could hold it. That lowered the cell's energy by 0.02 eV for the lone Si on Ti1, and the results above are for that form. A lower form may still have been missed. Zero-point motion and the entropy of vibrations are left out."]}, "run_times": {"this_property": ["Choice of a supercell: 4 s on 16 vCPUs (AMD EPYC).", "r²SCAN+rVV10 single point (7 atoms, 864 k-points, spin-polarised): 2.9 min on 16 vCPUs (AMD EPYC).", "r²SCAN+rVV10 single point, 11 runs (spin-polarised): from 2.3 min (7 atoms, 864 k-points) to 16 min (56 atoms, 108 k-points) on 16 vCPUs (AMD EPYC), summing to 86 min.", "r²SCAN+rVV10 relaxation in a fixed cell, 13 runs (56 atoms, 18 k-points, spin-polarised): from 2.1 min (5 steps) to 18 min (8 steps) on 16 vCPUs (AMD EPYC), summing to 80 min.", "Together these used 45 vCPU-hours.", "Its runs, timed or not, include those on the perfect crystal, but not any shared ones behind its elements' energies and its competing phases."]}}